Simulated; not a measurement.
{"formula": "CrSbSe", "space_group": "P2_13", "property": "magnetic ground state among collinear orders", "method": {"name": "r²SCAN", "program": "dft", "known_error": "On insulators without a U in our tests, it told rightly whether a magnet has a net moment or is an antiferromagnet in 124 of 135, missed measured ordered moments by 0.4 μB on average, and gave an order to 9 of 22 that really have none. Its competing phases and elements may have used any of our builds. Put on one zero, their energies agreed within 0.13 meV per atom in nine of ten, but about one magnetic run in fifty ended in another state."}, "notes": ["The moments are spins alone, and a site's is that within a sphere whose radius is about 0.4 of its atom's shortest bond.", "The values with spin–orbit coupling rest on a further run, with no atom moved and the spins started along c. All the others leave it out."], "caution": "Some of these results are doubtful; see the notes after them.", "values": {"magnetic_order": "ferromagnetic", "kind_of_order_is_decided_in_this_method": true, "net_moment_μB_per_formula_unit": 3.0, "magnetisation_T": 0.53, "site_moments_μB": {"Cr": 3.03, "Sb": -0.15, "Se": -0.08}, "with_spin_orbit": {"sizes_of_spin_moments_μB": {"Cr": 3.03}, "net_spin_moment_μB_per_formula_unit": 3.0}, "without_it_on_the_same_k_points": {"sizes_of_spin_moments_μB": {"Cr": 3.03}, "net_spin_moment_μB_per_formula_unit": 3.0}, "list_of_orders": [{"order": "parallel spins", "energy_meV_per_magnetic_atom": 0}, {"order": "spins opposed in 1/4 of the Cr–Cr pairs at 4.42 Å and 1/4 at 4.65 Å", "energy_meV_per_magnetic_atom": 20}, {"order": "spins opposed in 1/3 of the Cr–Cr pairs at 4.42 Å and 1/3 at 4.65 Å", "energy_meV_per_magnetic_atom": 26}, {"order": "spins opposed in 1/3 of the Cr–Cr pairs at 4.42 Å and 2/3 at 4.65 Å", "energy_meV_per_magnetic_atom": 41}]}, "structure": {"cell": {"a": 6.403}, "sites": [["Cr", "4a", 0.2627, 0.2627, 0.2627], ["Sb", "4a", 0.6282, 0.6282, 0.6282], ["Se", "4a", 0.866, 0.866, 0.866]], "relaxed_in": "r²SCAN", "starting_structure": "a calculated one from the Alexandria database"}, "ground_state": {"method": "r²SCAN", "program": "dft", "energy_above_hull_meV_per_atom": 95}, "notes_on_the_results": {"notes": ["By their coarse meshes of k-points, the list's energies can be several meV off.", "This is the lowest state found from eight collinear starts. The list's distances and energies, per Cr, are from rougher runs with fewer k-points, on the structure relaxed from parallel spins. With the two compared states relaxed and with the full k-points, the best other state of short period (spins opposed in 2/3 of the pairs at 4.42 Å and 2/3 at 4.65 Å) lies 51 meV per Cr higher. An order that turns over less often, as with two layers up and two down, or unevenly, as with one spin in four, lies closer to parallel spins, at +18.2 meV per Cr with the full k-points, but isn't counted as the best other state. At least one more order whose period is longer than the shortest in its direction lies closer too, and isn't counted either. The list leaves out further states, from +41 up.", "Without a U, the gap in r²SCAN of a compound with moments on an open d shell can be several times too narrow."]}}